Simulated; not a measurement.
{"formula": "Cs2KAmCl6", "space_group": "Fm-3m", "property": "relaxed structure and formation energy", "method": {"name": "r²SCAN+rVV10", "program": "dft", "known_error": "On compounds of Pa to Cm in our tests, with or without rVV10, it missed over 50 measured formation enthalpies by 0.07 to 0.08 eV per atom and 147 volumes by 2.2% on average."}, "notes": ["DFT took every step of the relaxation. No distortion of lower symmetry was looked for, except any that an order of spins or orbitals brings, so the crystal may be unstable against one.", "The values with spin–orbit coupling rest on a further run, with no atom moved and the spins started along c. All the others leave it out. With Pa to Cm we haven't tested the coupling's effect on the formation energy against measurement, and it can differ much between functionals and between programs.", "The hull is built from a list of measured and predicted phases of these elements, in the same method. Most of those were relaxed by a learned potential and then loosely by DFT, which in a few left the potential's cell as it was.", "In our tests the cohesive energies of Th to Cm missed by up to 1 eV per atom.", "The density takes Am's mass number as 243.", "Our list of phases has no other structure of this formula, so none was compared.", "Nearly all the compounds of Am from which the hull is built are copies of like elements' compounds, so a missing competing phase is likelier than usual.", "A partly filled 5f shell has several states in r²SCAN, and a calculation can end in one that is up to 0.1 eV per atom above the lowest, with another gap and another ranking of the magnetic orders. In our tests against measurement, r²SCAN bound trivalent americium too weakly, by about 0.8 eV for each Am atom, and tetravalent by 0.4. So it can make americium divalent where it really isn't.", "The moments on americium are the spins alone, without the orbital moment. In trivalent americium, the usual kind, the orbital moment cancels the spin, so americium may really have no moment.", "Americium has no stable isotope, so this crystal is radioactive.", "With spin–orbit coupling a gap in r²SCAN+rVV10 is usually too narrow, so it needn't be nearer the real one than the gap without.", "r²SCAN+rVV10 can choose the wrong magnetic order, or give one to a crystal that really has none."], "caution": "Some of these results are doubtful; see the notes after them.", "values": {"formation_energy_eV_per_atom": -2.377, "energy_above_hull_meV_per_atom": 30, "cohesive_energy_eV_per_atom": 3.67, "band_gap_eV": 0.66, "gap_is_direct": false, "least_direct_gap_eV": 0.73, "density_g_per_cm3": 3.59, "volume_Å3_per_atom": 35.21, "magnetic_order": "ferromagnetic", "kind_of_order_is_decided_in_this_method": false, "net_moment_μB_per_formula_unit": 6.0, "formation_energy_with_spin_orbit_eV_per_atom": -2.39, "band_gap_with_spin_orbit_eV": 0.48, "dimensions_of_bonding": 3, "is_polar": false, "nearest_neighbours_Å": {"Am–Cl": 2.68, "K–Cl": 2.92, "Cs–Cl": 3.96}, "neighbours": {"Cs": "12 Cl at 3.96 Å [CsCl₁₂ cuboctahedron]", "K": "6 Cl at 2.92 Å [KCl₆ octahedron]", "Am": "6 Cl at 2.68 Å [AmCl₆ octahedron]", "Cl": "1 Am at 2.68 Å, 1 K at 2.92 Å and 4 Cs at 3.96 Å"}, "lowest_mixture_of_other_formulas": [{"formula": "Cs3AmCl6", "space_group": "Pbcm", "share_of_atoms": 0.5, "formation_energy_eV_per_atom": -2.416, "structure_is_by_analogy": true}, {"formula": "K2AmCl5", "space_group": "Pnma", "share_of_atoms": 0.4, "formation_energy_eV_per_atom": -2.411, "structure_is_by_analogy": true}, {"formula": "CsCl", "space_group": "Pm-3m", "share_of_atoms": 0.1, "formation_energy_eV_per_atom": -2.341, "structure_is_from": "the Materials Project"}], "energy_above_that_mixture_meV_per_atom": 30}, "structure": {"cell": {"a": 11.209}, "sites": [["Cs", "8c", 0.25, 0.25, 0.25], ["K", "4a", 0, 0, 0], ["Am", "4b", 0.5, 0.5, 0.5], ["Cl", "24e", 0.2605, 0, 0]], "relaxed_in": "r²SCAN+rVV10", "before_relaxation": {"source": "a guess, made by putting other elements into another crystal's structure, with its cell estimated from like compounds, by learned potentials and a fit to DFT's volumes", "space_group": "Fm-3m", "cell": {"a": 11.305}, "sites": [["Cs", "8c", 0.25, 0.25, 0.25], ["K", "4a", 0, 0, 0], ["Am", "4b", 0.5, 0.5, 0.5], ["Cl", "24e", 0.2645, 0, 0]]}}, "notes_on_the_results": {"notes": ["The formation energy is relative to bcc Cs, bcc K, double hcp Am (antiferromagnetic in r²SCAN+rVV10, unlike the real metal) and Cl₂ molecules.", "The relaxed crystal is itself among the listed phases, one built by analogy with a form of Cs₂KSmCl₆.", "The magnetic order is undecided, since the lowest states are too close to rank with confidence.", "A distortion to a lower symmetry strains the crystal by up to 1.5%, which is averaged out in the structure that is given.", "The band gap is indirect, from Γ to L. Both edges of the gap belong to the majority spin. The least direct gap within one spin lies at L. r²SCAN puts the filled 5f levels of americium too high and the empty ones too low, so the real gap may be much wider than r²SCAN's, as it was by 1.5 to 2 eV in our tests of three dioxides.", "Spin–orbit coupling changes the gap by at most a third, and on average narrows the direct gaps by under a third of the least one, so the bands are taken not to be inverted by it."]}, "run_times": {"relaxation_and_ground_state": ["r²SCAN+rVV10 single point, 8 runs (10 atoms, spin-polarised): from 37 s to 62 s (both of those: 4×4×4 k-mesh, light settings) on 4 vCPUs (Intel Xeon), summing to 6.6 min.", "r²SCAN+rVV10 single point, 8 runs (spin-polarised): from 15 s (20 atoms, 25 k-points, light settings) to 3.8 min (20 atoms, 196 k-points) on 16 vCPUs (Intel Xeon), summing to 9.1 min.", "r²SCAN+rVV10 relaxation, 7 runs (spin-polarised): from 36 s (10 atoms, 5×5×5 k-mesh, 6 steps) to 8.6 min (20 atoms, 32 k-points, 9 steps) on 16 vCPUs, summing to 22 min.", "r²SCAN+rVV10 relaxation (20 atoms, 196 k-points, spin-polarised, 2 steps): 3.4 min on 32 vCPUs (Intel Xeon).", "r²SCAN+rVV10 single point with band energies, 3 runs (10 atoms, spin-polarised): from 11 s (50 k-points, bands at 14 k-points) to 33 s (5×5×5 k-mesh, bands at 61 k-points) on 16 vCPUs, summing to 67 s.", "r²SCAN+rVV10+SOC single point with band energies, 2 runs (10 atoms, 50 k-points): 4.2 min (bands at 14 k-points) and 5.6 min (with a search for the band edges over many further k-points) on 16 vCPUs (Intel Xeon).", "Together these used 13 vCPU-hours."]}}